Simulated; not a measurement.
{"formula": "V2PdPt9", "space_group": "P4/mmm", "property": "Bader charges", "method": {"name": "r²SCAN, with Bader's analysis of the density", "program": "our DFT code", "known_error": "In our tests on over 100 crystals, our DFT code's and VASP's mean charges of an element differed by 0.01 e in the median, and by about 0.3 e at most, in perchlorates, where our DFT code's match a calculation with all the electrons."}, "notes": ["Sites are numbered by element in the order of the structure's list, and are given only where an element's atoms differ by 0.05 e or more.", "A Bader charge is not an oxidation state: in a salt it's usually smaller, and in an alloy it also counts how the atoms share the space.", "Our own script averages the atoms' charges, and gives any maximum of the density on a bond between two like atoms of a non-metal or metalloid to those atoms.", "Electrons between the atoms, as in an electride, count as an atom's unless the density has a maximum there.", "The values leave out spin–orbit coupling.", "The remaining notes are on the crystal's structure and ground state.", "r²SCAN can give a metal moments that are too large, or that the real one lacks, and can choose the wrong order."], "structure": {"cell": {"a": 3.892, "c": 11.783}, "sites": [["V", "2g", 0, 0, 0.3274], ["Pd", "1a", 0, 0, 0], ["Pt", "1c", 0.5, 0.5, 0], ["Pt", "2e", 0, 0.5, 0.5], ["Pt", "2h", 0.5, 0.5, 0.337], ["Pt", "4i", 0, 0.5, 0.1735]], "relaxed_in": "r²SCAN", "starting_structure": "a calculated one from the Alexandria database"}, "values": {"mean_charges_e": {"V": 1.43, "Pd": 0.11, "Pt": -0.33}, "charges_of_unlike_sites_e": {"Pt1": -0.13, "Pt2": -0.43, "Pt3": -0.41, "Pt4": -0.29}, "mean_basin_volumes_Å3": {"V": 9.0, "Pd": 13.9, "Pt": 16.3}}, "ground_state": {"method": "r²SCAN", "program": "our DFT code", "energy_above_hull_meV_per_atom": 0, "magnetic_order": "antiferromagnetic"}, "run_times": {"this_property": ["Our DFT code, r²SCAN single point with Bader charges (12 atoms, 486 k-points, spin-polarised): 37 s on 16 vCPUs (AMD EPYC)."]}}